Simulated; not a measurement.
{"formula": "ScCo2Sn", "space_group": "Fm-3m", "property": "altermagnetism and spin splitting", "method": {"name": "r²SCAN", "program": "dft", "known_error": "Its classing of a given order agreed with a second analysis for all 137 antiferromagnets in our tests, so it is as sure as the calculated order and structure."}, "notes": ["The values leave out spin–orbit coupling.", "The remaining notes are on the crystal's structure and ground state.", "r²SCAN can give a metal moments that are too large, or that the real one lacks, and can choose the wrong order."], "caution": "The crystal's structure or ground state is in some doubt; see the notes after the results.", "structure": {"cell": {"a": 6.218}, "sites": [["Sc", "4a", 0, 0, 0], ["Co", "8c", 0.25, 0.25, 0.25], ["Sn", "4b", 0.5, 0.5, 0.5]], "relaxed_in": "r²SCAN", "starting_structure": "a measured one from the Crystallography Open Database"}, "values": {"is_altermagnet": false, "largest_spin_moment_within_a_sphere_μB": 1.31}, "measured": ["Measured: ordered moment 0.55 μB (for Co, magnetization at 5 K)."], "ground_state": {"method": "r²SCAN", "program": "dft", "energy_above_hull_meV_per_atom": 0, "magnetic_order": "antiferromagnetic"}, "notes_on_the_results": {"notes": ["In the calculated order, spins are opposed in 1/3 of the Co–Co pairs at 3.11 Å and in 2/3 at 4.40 Å. The real crystal's pattern can be another.", "It isn't an altermagnet, since a translation takes one spin's atoms to the other's, which makes the two spins' bands the same at every k-point. None of the orders that were searched is one.", "The remaining notes are on the crystal's structure and ground state.", "In its magnetic order, a distortion strains the crystal by up to 2.1%, which is averaged out in the structure that is given."]}}